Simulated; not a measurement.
{"formula": "C28H12F4I2N2", "space_group": "P-1", "property": "Bader charges", "method": {"name": "r²SCAN+rVV10, with Bader's analysis of the density", "program": "our DFT code", "known_error": "In our tests on over 100 crystals, our DFT code's and VASP's mean charges of an element differed by 0.01 e in the median, and by about 0.3 e at most, in perchlorates, where our DFT code's match a calculation with all the electrons."}, "notes": ["Sites are numbered by element in the order of the structure's list, and are given only where an element's atoms differ by 0.05 e or more.", "A Bader charge is not an oxidation state: in a salt it's usually smaller, and in an alloy it also counts how the atoms share the space.", "Our own script averages the atoms' charges, and gives any maximum of the density on a bond between two like atoms of a non-metal or metalloid to those atoms.", "The values leave out spin–orbit coupling."], "caution": "The crystal's structure or ground state is in some doubt; see the notes after the results.", "structure": {"cell": {"a": 3.951, "b": 7.274, "c": 19.932, "alpha": 80.95, "beta": 84.55, "gamma": 82.56}, "sites": [["C", "2i", 0.0154, 0.0348, 0.0287], ["C", "2i", 0.0233, 0.0467, 0.2045], ["C", "2i", 0.0473, 0.0961, 0.0812], ["C", "2i", 0.0949, 0.1579, 0.1426], ["C", "2i", 0.199, 0.2497, 0.2676], ["C", "2i", 0.2249, 0.3319, 0.144], ["C", "2i", 0.2793, 0.377, 0.2088], ["C", "2i", 0.3008, 0.4578, 0.085], ["C", "2i", 0.3451, 0.3698, 0.5502], ["C", "2i", 0.4107, 0.5464, 0.2128], ["C", "2i", 0.4298, 0.6211, 0.0902], ["C", "2i", 0.4147, 0.3358, 0.4834], ["C", "2i", 0.4316, 0.5368, 0.5653], ["C", "2i", 0.4854, 0.6654, 0.1542], ["H", "2i", 0.0754, 0.0862, 0.7943], ["H", "2i", 0.2404, 0.28, 0.3176], ["H", "2i", 0.2528, 0.4251, 0.0358], ["H", "2i", 0.4502, 0.5801, 0.2624], ["H", "2i", 0.4874, 0.7188, 0.045], ["H", "2i", 0.4137, 0.2044, 0.8437], ["N", "2i", 0.074, 0.0916, 0.2653], ["I", "2i", 0.1458, 0.1705, 0.6262], ["F", "2i", 0.3314, 0.1805, 0.4643], ["F", "2i", 0.3699, 0.5785, 0.629]], "relaxed_in": "r²SCAN+rVV10", "starting_structure": "a measured one from the Crystallography Open Database"}, "values": {"mean_charges_e": {"C": 0.14, "H": 0.07, "N": -1.32, "I": 0.29, "F": -0.68}, "charges_of_unlike_sites_e": {"C1": -0.1, "C2": 0.56, "C3": -0.13, "C4": 0.1, "C5": 0.61, "C6": 0.0, "C7": -0.01, "C8": -0.02, "C9": -0.16, "C10": -0.03, "C11": -0.03, "C12": 0.62, "C13": 0.57, "C14": -0.02, "H1": 0.07, "H2": 0.11, "H3": 0.06, "H4": 0.09, "H5": 0.06, "H6": 0.05}, "mean_basin_volumes_Å3": {"C": 10.4, "H": 6.4, "N": 15.4, "I": 42.9, "F": 16.2}}, "ground_state": {"method": "r²SCAN+rVV10", "program": "our DFT code", "energy_above_hull_meV_per_atom": 401, "magnetic_order": "none"}, "notes_on_the_results": {"notes": ["The remaining notes are on the crystal's structure and ground state.", "Its volume ends 7% smaller than in the measured structure from which it began. The calculation leaves out thermal and zero-point expansion.", "In our tests on crystals of molecules, so narrow a gap in r²SCAN+rVV10 was typically 25 to 40% narrower than HSE06's, which may itself be too narrow."]}, "run_times": {"this_property": ["Our DFT code, r²SCAN+rVV10 single point with Bader charges (48 atoms, 80 k-points): 43 s on 16 vCPUs (AMD EPYC)."]}}